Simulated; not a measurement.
{"material": "Ti₃Pt on H-terminated diamond(110)", "family": "contacts to diamond", "design": {"semiconductor": "diamond", "face": "(110)", "contact": "Ti3Pt", "termination": "H"}, "name": "Ti₃Pt on H-terminated diamond(110)", "semiconductor": "diamond", "semiconductor_face": "(110)", "contact": "Ti3Pt", "contact_structure": "relaxed from COD 1523943", "contact_space_group": "Pm-3n", "spin": "none, so any magnetic order is left out", "terminating_element": "H", "segregated_element": null, "method": "Periodic cells of alternating semiconductor and contact, each with two interfaces and its own orientation of the contact, which takes the strain. The learned potential PET-MAD chose each cell's endings and arrangement. Our DFT code then relaxed all but the semiconductor's middle in r²SCAN (PAW, 480 eV). A barrier joins r²SCAN's Fermi level to the bulk's HSE06 band edges through the electrostatic potential in that middle, with spin–orbit coupling in the valence edge. It and the interface energy are means of the cell's two interfaces. The interface energy is against the bulk semiconductor and the strained contact, whose strain energy is the learned potential's, at the chemical potentials given, which are in the middle of any range that is left free, and against the pure element for any added atoms. That with no reservoir has each cell at the potentials that favour it least, of those that the two crystals allow. A relaxation has settled once its forces are under 0.12 eV/Å and the next step promises under 0.03 eV, or once they are under 0.35 eV/Å and two steps have gained under 0.03 eV.", "check_against_measurements": {"summary": "This method failed its comparison with measurements on such contacts. Against published hole barriers of 38 contacts on bare or terminated diamond, it was 0.62 eV off (root mean square), and 0.31 eV too high on average. The difference between two contacts or terminations was 0.66 eV off, which ties with the 0.67 eV of predicting none. Compounds and interface energies are unchecked. That comparison came before terminated faces were made to keep their order, and a rerun of most of those cases was no better. The calculated gap is 5.30 eV, against a measured 5.47 (as quoted by Baumann and Nemanich, Journal of Applied Physics 83, 2072, 1998). So these values are this method's, and aren't known to be a real contact's.", "properties": {}}, "notes": ["with one cell, the barrier is that of the arrangement found, and another search could give a different one", "every interface is clean and at 0 K; the search lets the outer 3 to 4 Å of each crystal mix, which for a reactive metal can take up most or all of the contact, as that may be only 11 Å thick", "the search is short and can miss the lowest arrangement, and the barriers have no image lowering or band bending", "the k-mesh is shifted to leave out the zone's centre, so states at a band's very edge aren't sampled; a negative barrier means that the Fermi level lies in the band, and its size is rough", "VASP supplied the band edges' small steps from the k-mesh to the true extrema, and the spin–orbit shift", "each face has one terminating atom for each of its outer atoms, and the search favoured arrangements that keep that layer on it under the contact"], "caution": "Some of these results are doubtful; see the notes after them.", "electron_barrier_eV": 4.86, "hole_barrier_eV": 0.43, "hse06_band_gap_eV": 5.3, "interface_energy_J_per_m2": 1.0, "interface_energy_with_no_reservoir_J_per_m2": 1.63, "values_are": "means over the cells", "cells_without_a_result": 0, "barrier_standard_error_eV": 0.14, "barrier_standard_error_is": "from the 0.14 eV by which such a contact's cells usually scatter", "chemical_potentials_against_the_elements_eV": {"C": 0.0, "Ti": -0.47, "Pt": -1.4}, "cells": [{"contact_face": "(110)", "contact_strains_percent": [0.3, 0.3], "area_angstrom2": 35.9, "formula": "C112H16Pt10Ti24", "electron_barrier_eV": 4.86, "hole_barrier_eV": 0.43, "interface_energy_J_per_m2": 1.0, "rough_electron_barriers_at_the_semiconductors_upper_and_lower_faces_from_the_field_in_its_middle_eV": [4.78, 4.94], "k_mesh": [6, 4, 1], "largest_force_eV_per_angstrom": 0.219, "relaxation_settled": true, "thickest_mixed_layer_angstrom": 0.0, "contact_atoms": 34, "contact_atoms_over_3.6_angstrom_from_the_semiconductors": 30, "structure_from_the_learned_potential": {"lattice_angstrom": [[5.035, 0.0, 0.0], [0.0, 7.121, 0.0], [1.241, 1.764, 37.088]], "species": ["Ti", "Ti", "Ti", "Ti", "Ti", "Ti", "Pt", "Pt", "H", "H", "H", "H", "H", "H", "H", "H", "C", "C", "C", "C", "C", "C", "C", "C", "C", "C", "C", "C", "C", "C", "C", "C", "C", "C", "C", "C", "C", "C", "C", "C", "C", "C", "C", "C", "C", "C", "C", "C", "C", "C", "C", "C", "C", "C", "C", "C", "C", "C", "C", "C", "C", "C", "C", "C", "C", "C", "C", "C", "C", "C", "C", "C", "C", "C", "C", "C", "C", "C", "C", "C", "C", "C", "C", "C", "C", "C", "C", "C", "C", "C", "C", "C", "C", "C", "C", "C", "C", "C", "C", "C", "C", "C", "C", "C", "C", "C", "C", "C", "C", "C", "C", "C", "C", "C", "C", "C", "C", "C", "C", "C", "C", "C", "C", "C", "C", "C", "C", "C", "H", "H", "H", "H", "H", "H", "H", "H", "Pt", "Pt", "Ti", "Ti", "Ti", "Ti", "Ti", "Ti", "Pt", "Pt", "Ti", "Ti", "Ti", "Ti", "Ti", "Ti", "Pt", "Pt", "Ti", "Ti", "Ti", "Ti", "Ti", "Ti", "Pt", "Pt"], "cartesian_positions_angstrom": [[3.782, 0.387, -12.834], [1.269, 5.815, -12.828], [0.01, 3.102, -12.004], [2.529, 3.1, -12.003], [3.788, 5.729, -10.951], [1.269, 0.481, -10.95], [1.275, 4.909, -10.493], [3.791, 1.283, -10.483], [1.266, 4.773, -7.823], [3.786, 1.22, -7.828], [1.268, 1.205, -7.819], [0.016, 3.237, -7.817], [5.038, 6.802, -7.809], [2.517, 3.233, -7.818], [2.526, 6.806, -7.807], [3.782, 4.773, -7.807], [1.264, 5.359, -6.891], [5.042, 6.213, -6.887], [3.784, 1.801, -6.891], [2.521, 6.214, -6.887], [2.523, 2.649, -6.894], [0.009, 2.65, -6.895], [1.266, 1.795, -6.898], [3.781, 5.363, -6.886], [1.263, 4.441, -5.665], [3.78, 0.885, -5.662], [5.041, 0.005, -5.662], [2.524, 3.561, -5.665], [5.038, 3.56, -5.665], [1.264, 0.888, -5.666], [2.52, 0.003, -5.661], [3.782, 4.446, -5.662], [1.261, 5.34, -4.408], [2.518, 2.67, -4.406], [5.039, 2.67, -4.406], [1.261, 1.778, -4.406], [2.52, 6.23, -4.404], [3.778, 1.782, -4.406], [5.038, 6.231, -4.406], [3.779, 5.34, -4.406], [0.0, 0.0, -3.147], [3.777, 4.451, -3.147], [0.0, 3.561, -3.147], [3.777, 0.89, -3.147], [2.518, 0.0, -3.147], [1.259, 4.451, -3.147], [2.518, 3.561, -3.147], [1.259, 0.89, -3.147], [1.259, 1.78, -1.888], [0.0, 6.231, -1.888], [1.259, 5.341, -1.888], [0.0, 2.67, -1.888], [3.777, 1.78, -1.888], [2.518, 6.231, -1.888], [3.777, 5.341, -1.888], [2.518, 2.67, -1.888], [2.518, 3.561, -0.629], [1.259, 0.89, -0.629], [2.518, 0.0, -0.629], [1.259, 4.451, -0.629], [0.0, 3.561, -0.629], [3.777, 0.89, -0.629], [0.0, 0.0, -0.629], [3.777, 4.451, -0.629], [3.777, 5.341, 0.629], [2.518, 2.67, 0.629], [3.777, 1.78, 0.629], [2.518, 6.231, 0.629], [1.259, 5.341, 0.629], [0.0, 2.67, 0.629], [1.259, 1.78, 0.629], [0.0, 6.231, 0.629], [0.0, 0.0, 1.888], [3.777, 4.451, 1.888], [0.0, 3.561, 1.888], [3.777, 0.89, 1.888], [2.518, 0.0, 1.888], [1.259, 4.451, 1.888], [2.518, 3.561, 1.888], [1.259, 0.89, 1.888], [1.259, 1.78, 3.147], [0.0, 6.231, 3.147], [1.259, 5.341, 3.147], [0.0, 2.67, 3.147], [3.777, 1.78, 3.147], [2.518, 6.231, 3.147], [3.777, 5.341, 3.147], [2.518, 2.67, 3.147], [3.775, 4.453, 4.408], [2.519, 0.002, 4.406], [1.259, 4.453, 4.408], [2.517, 3.564, 4.402], [5.035, 3.564, 4.404], [1.26, 0.891, 4.407], [3.778, 0.891, 4.406], [0.002, 0.002, 4.403], [5.039, 2.674, 5.663], [2.517, 6.234, 5.663], [3.776, 5.344, 5.664], [1.261, 1.78, 5.665], [2.518, 2.676, 5.661], [3.777, 1.784, 5.662], [1.258, 5.346, 5.663], [-0.001, 6.236, 5.663], [2.518, 3.564, 6.92], [5.035, 3.559, 6.924], [3.774, 0.893, 6.92], [1.259, 0.891, 6.921], [2.518, -0.002, 6.925], [3.779, 4.454, 6.922], [1.255, 4.454, 6.918], [-0.001, 0.002, 6.921], [1.256, 5.345, 8.18], [2.519, 2.666, 8.178], [3.779, 5.348, 8.179], [3.775, 1.782, 8.181], [5.037, 6.232, 8.18], [5.035, 2.662, 8.18], [1.26, 1.784, 8.179], [2.517, 6.224, 8.184], [1.26, 4.431, 9.404], [3.778, 4.428, 9.4], [2.519, 3.577, 9.405], [-0.0, 0.022, 9.407], [0.002, 3.579, 9.408], [3.776, 0.875, 9.413], [2.521, 0.02, 9.412], [1.262, 0.87, 9.404], [3.77, 5.026, 10.317], [1.254, 5.031, 10.318], [3.78, 1.473, 10.329], [2.521, 2.976, 10.32], [1.262, 1.463, 10.322], [5.041, 6.55, 10.326], [5.036, 2.988, 10.338], [2.532, 6.551, 10.342], [2.512, 6.613, 13.02], [-0.004, 3.124, 13.027], [-0.003, 5.812, 13.483], [2.516, 3.939, 13.491], [1.256, 1.314, 14.537], [3.774, 1.306, 14.539], [-0.006, 4.025, 15.37], [2.511, 5.718, 15.373], [2.514, 3.1, 16.253], [-0.004, 6.64, 16.253], [-0.007, 2.207, 17.155], [2.514, 0.408, 17.159], [3.772, 4.864, 18.03], [1.254, 4.868, 18.031], [-0.007, 0.41, 18.918], [2.51, 2.206, 18.923], [2.512, 6.649, 19.812], [-0.004, 3.086, 19.812], [-0.01, 5.762, 20.701], [2.513, 3.972, 20.707], [3.77, 1.302, 21.594], [1.252, 1.307, 21.595], [-0.008, 3.964, 22.466], [2.508, 5.769, 22.468], [2.51, 3.076, 23.37], [-0.006, 6.656, 23.37]]}, "structure_relaxed_in_r2scan": {"lattice_angstrom": [[5.035, 0.0, 0.0], [0.0, 7.121, 0.0], [1.242, 1.801, 37.058]], "species": ["Ti", "Ti", "Ti", "Ti", "Ti", "Ti", "Pt", "Pt", "H", "H", "H", "H", "H", "H", "H", "H", "C", "C", "C", "C", "C", "C", "C", "C", "C", "C", "C", "C", "C", "C", "C", "C", "C", "C", "C", "C", "C", "C", "C", "C", "C", "C", "C", "C", "C", "C", "C", "C", "C", "C", "C", "C", "C", "C", "C", "C", "C", "C", "C", "C", "C", "C", "C", "C", "C", "C", "C", "C", "C", "C", "C", "C", "C", "C", "C", "C", "C", "C", "C", "C", "C", "C", "C", "C", "C", "C", "C", "C", "C", "C", "C", "C", "C", "C", "C", "C", "C", "C", "C", "C", "C", "C", "C", "C", "C", "C", "C", "C", "C", "C", "C", "C", "C", "C", "C", "C", "C", "C", "C", "C", "C", "C", "C", "C", "C", "C", "C", "C", "H", "H", "H", "H", "H", "H", "H", "H", "Pt", "Pt", "Ti", "Ti", "Ti", "Ti", "Ti", "Ti", "Pt", "Pt", "Ti", "Ti", "Ti", "Ti", "Ti", "Ti", "Pt", "Pt", "Ti", "Ti", "Ti", "Ti", "Ti", "Ti", "Pt", "Pt"], "cartesian_positions_angstrom": [[3.788, 0.306, -12.812], [1.27, 5.803, -12.813], [0.011, 3.054, -12.047], [2.528, 3.055, -12.047], [3.788, 5.664, -10.921], [1.27, 0.446, -10.923], [1.27, 4.83, -10.435], [3.788, 1.269, -10.429], [1.255, 4.775, -7.834], [3.77, 1.216, -7.83], [1.252, 1.207, -7.821], [-0.001, 3.239, -7.824], [5.026, 6.799, -7.824], [2.503, 3.237, -7.826], [2.517, 6.803, -7.821], [3.772, 4.768, -7.82], [1.254, 5.359, -6.902], [5.03, 6.212, -6.9], [3.77, 1.802, -6.899], [2.514, 6.212, -6.899], [2.509, 2.654, -6.902], [-0.005, 2.654, -6.901], [1.252, 1.8, -6.9], [3.772, 5.36, -6.9], [1.252, 4.451, -5.669], [3.771, 0.888, -5.672], [5.03, -0.0, -5.669], [2.512, 3.565, -5.67], [5.029, 3.564, -5.669], [1.254, 0.884, -5.673], [2.512, -0.0, -5.669], [3.771, 4.449, -5.67], [1.257, 5.342, -4.404], [2.514, 2.672, -4.408], [5.036, 2.672, -4.408], [1.258, 1.775, -4.411], [2.517, 6.232, -4.406], [3.775, 1.779, -4.407], [5.032, 6.232, -4.405], [3.774, 5.339, -4.408], [0.0, 0.0, -3.147], [3.777, 4.451, -3.147], [0.0, 3.561, -3.147], [3.777, 0.89, -3.147], [2.518, 0.0, -3.147], [1.259, 4.451, -3.147], [2.518, 3.561, -3.147], [1.259, 0.89, -3.147], [1.259, 1.78, -1.888], [0.0, 6.231, -1.888], [1.259, 5.341, -1.888], [0.0, 2.67, -1.888], [3.777, 1.78, -1.888], [2.518, 6.231, -1.888], [3.777, 5.341, -1.888], [2.518, 2.67, -1.888], [2.518, 3.561, -0.629], [1.259, 0.89, -0.629], [2.518, 0.0, -0.629], [1.259, 4.451, -0.629], [0.0, 3.561, -0.629], [3.777, 0.89, -0.629], [0.0, 0.0, -0.629], [3.777, 4.451, -0.629], [3.777, 5.341, 0.629], [2.518, 2.67, 0.629], [3.777, 1.78, 0.629], [2.518, 6.231, 0.629], [1.259, 5.341, 0.629], [0.0, 2.67, 0.629], [1.259, 1.78, 0.629], [0.0, 6.231, 0.629], [0.0, 0.0, 1.888], [3.777, 4.451, 1.888], [0.0, 3.561, 1.888], [3.777, 0.89, 1.888], [2.518, 0.0, 1.888], [1.259, 4.451, 1.888], [2.518, 3.561, 1.888], [1.259, 0.89, 1.888], [1.259, 1.78, 3.147], [0.0, 6.231, 3.147], [1.259, 5.341, 3.147], [0.0, 2.67, 3.147], [3.777, 1.78, 3.147], [2.518, 6.231, 3.147], [3.777, 5.341, 3.147], [2.518, 2.67, 3.147], [3.776, 4.454, 4.407], [2.518, -0.001, 4.408], [1.26, 4.451, 4.405], [2.519, 3.56, 4.406], [5.035, 3.563, 4.405], [1.26, 0.891, 4.406], [3.776, 0.893, 4.406], [-0.0, 0.001, 4.406], [5.035, 2.672, 5.662], [2.517, 6.23, 5.667], [3.777, 5.343, 5.665], [1.256, 1.783, 5.662], [2.517, 2.669, 5.664], [3.778, 1.784, 5.663], [1.26, 5.339, 5.663], [0.002, 6.231, 5.664], [2.52, 3.556, 6.923], [5.037, 3.563, 6.918], [3.778, 0.894, 6.92], [1.259, 0.892, 6.919], [2.52, 0.002, 6.92], [3.776, 4.451, 6.92], [1.263, 4.45, 6.921], [-0.0, 0.0, 6.921], [1.26, 5.342, 8.183], [2.517, 2.668, 8.187], [3.778, 5.344, 8.181], [3.776, 1.785, 8.183], [5.038, 6.231, 8.185], [5.036, 2.67, 8.181], [1.258, 1.783, 8.182], [2.518, 6.23, 8.183], [1.258, 4.431, 9.413], [3.777, 4.432, 9.411], [2.519, 3.579, 9.418], [-0.002, 0.022, 9.415], [-0.0, 3.578, 9.415], [3.777, 0.88, 9.418], [2.517, 0.027, 9.409], [1.256, 0.878, 9.419], [3.773, 5.023, 10.332], [1.256, 5.019, 10.336], [3.781, 1.465, 10.341], [2.518, 2.989, 10.34], [1.251, 1.465, 10.341], [5.038, 6.553, 10.337], [5.033, 2.986, 10.342], [2.518, 6.564, 10.342], [2.512, 6.624, 12.954], [-0.005, 3.068, 12.959], [-0.005, 5.802, 13.449], [2.513, 3.901, 13.443], [1.254, 1.292, 14.574], [3.771, 1.291, 14.574], [-0.006, 4.041, 15.34], [2.512, 5.663, 15.34], [2.512, 3.079, 16.246], [-0.005, 6.628, 16.247], [-0.005, 2.224, 17.149], [2.513, 0.362, 17.149], [3.771, 4.854, 18.027], [1.254, 4.855, 18.027], [-0.006, 0.397, 18.888], [2.512, 2.192, 18.887], [2.512, 6.635, 19.794], [-0.006, 3.075, 19.794], [-0.005, 5.753, 20.7], [2.512, 3.958, 20.7], [3.771, 1.294, 21.56], [1.253, 1.295, 21.56], [-0.006, 3.924, 22.438], [2.512, 5.787, 22.437], [2.512, 3.069, 23.339], [-0.006, 6.642, 23.34]]}}], "notes_on_the_results": {"notes": ["at hole barriers under 0.59 eV the Fermi level is inside r²SCAN's own valence band, whose holes may hold the barrier up", "the search could add or remove atoms at the chemical potentials given, as if from a reservoir, and the interface energy includes what that gained; had the two crystals been their only source, with pure elements left over, the same cells would give 1.63 J/m², or less if those elements reacted in turn"]}, "run_times": ["structure search with the learned potential PET-MAD (162 atoms): 646 s on 16 vCPUs (Intel Xeon).", "r²SCAN relaxation in our DFT code (162 atoms): 422 s on 16 vCPUs (Intel Xeon).", "r²SCAN single point in our DFT code (162 atoms): 724 s on 16 vCPUs (Intel Xeon)."]}